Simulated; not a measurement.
{"formula": "Cs2LuF5", "space_group": "C2/m", "property": "lattice thermal conductivity", "of": {"temperature_K": 300}, "method": {"name": "the phonons' Boltzmann equation with three-phonon, four-phonon and isotope scattering, and wave-like tunnelling between branches, on forces from r²SCAN", "program": "The DFT code, phono3py 4.13 and FourPhonon 1.3, with our own scripts for the force constants", "known_error": "In our tests near 300 K, some in PBEsol, crystals that were too anharmonic for this method or had imaginary modes came out at 0.3 to 4 times the measured value."}, "notes": ["The crystal is taken as perfectly ordered, and any mixing of its elements on one kind of site, as in a solid solution, would usually lower the conductivity, and greatly if their masses differ widely.", "An element's sites are numbered in the order in which the structure lists them.", "Wavevectors q are in the reciprocal axes of the conventional cell.", "The remaining notes are on the crystal's structure and ground state.", "r²SCAN puts Lu's filled 4f levels above fluorine's 2p band, so a fluoride's gap can be too narrow in r²SCAN. In our tests two Lu fluorides' gaps lay 1.2 to 1.3 eV under those with Y in place of Lu, against 0.2 to 0.3 in HSE06.", "The gap of a halide in r²SCAN is typically 25 to 35% too narrow, by our tests."], "caution": "Some of these results are doubtful; see the notes after them.", "structure": {"cell": {"a": 14.814, "b": 6.353, "c": 8.135, "beta": 119.7}, "sites": [["Cs", "4i", 0.0209, 0, 0.7549], ["Cs", "4i", 0.332, 0, 0.7231], ["Lu", "4i", 0.3149, 0, 0.2168], ["F", "4e", 0.25, 0.25, 0], ["F", "4i", 0.1655, 0, 0.1949], ["F", "4i", 0.4398, 0, 0.161], ["F", "8j", 0.1332, 0.2605, 0.5802]], "relaxed_in": "r²SCAN", "starting_structure": "a guess, made by putting other elements into another crystal's structure, and relaxing or resizing it with learned potentials"}, "values": {"conductivity_W_per_m_K": null}, "ground_state": {"method": "r²SCAN", "program": "dft", "energy_above_hull_meV_per_atom": 0, "magnetic_order": "none"}, "notes_on_the_results": {"notes": ["The conductivity isn't settled, since at 300 K the calculated widths of its phonons are on average 8.8% of their frequencies, and we trust this perturbation theory only up to 8%. The fitted force constants give no imaginary phonon.", "The solution itself came to 0.61 W/(m K), as a mean over directions. That and the figures below may be far off, and count as no values. In our tests, crystals that were too anharmonic mostly came out at 0.4 to 0.9 times their measured conductivities, but CuI at 4 times. The force constants were fitted to the forces in 86 randomly displaced supercells, with Born charges found by perturbation theory with r²SCAN.", "By direction, the solution came to 0.56 W/(m K) along a, 0.71 along b and 0.56 along c.", "The heat capacity is 1.83 MJ/(m³ K). In displacements as large as classical thermal motion's, the cubic forces are 26% of the harmonic ones. The strongest bonds set that figure, which says little of a loosely held atom. Over all the modes, most of which carry little heat, the phonons' widths are on average 8.8% of their frequencies. Four-phonon collisions make 16% of the scattering of those that carry the heat.", "Half of the heat is carried by phonons below 29 cm⁻¹, and nine tenths below 103, in a spectrum that reaches 513 and whose widest gap runs from 234 to 373. Half is carried by free paths of over 7.8 nm, in modes that hold 0.74% of the heat capacity. Half is carried by phonons that are faster than 1.5 km/s, and half by those that live longer than 4.9 ps. These medians follow whichever modes still carry the heat, so more scattering can raise them.", "By frequency, in steps of 25 cm⁻¹ from zero, the shares of the heat are 39, 41, 8, 2, 1, 1, 2, 1 and 1%, with 4% above 225. By branch, counted from the lowest at each wavevector, the first 6 carry 24, 27, 24, 4, 2 and 1%, and the other 42 together 18%.", "These are the 8 modes with the largest shares of the heat on this mesh of 378 wavevectors, each with its number of equivalent wavevectors, its frequency, speed and lifetime, and their joint share: branch 3 at q = (0, 1/9, 0), ×2, 18 cm⁻¹, 3.1 km/s, 13 ps, 3.1%; branch 3 at q = (0, 0, 1/7), ×2, 18 cm⁻¹, 2.6 km/s, 13 ps, 2.8%; branch 3 at q = (1/3, 1/9, −1/7), ×4, 30 cm⁻¹, 2.9 km/s, 6.2 ps, 2.8%; branch 3 at q = (1/3, 0, 0), ×2, 26 cm⁻¹, 2.9 km/s, 9.1 ps, 2.7%; branch 3 at q = (1/3, 1/9, 0), ×4, 32 cm⁻¹, 2.8 km/s, 6.2 ps, 2.6%; branch 3 at q = (1/3, 0, −1/7), ×2, 24 cm⁻¹, 3.0 km/s, 7.6 ps, 2.4%; branch 3 at q = (0, 1/9, 1/7), ×4, 25 cm⁻¹, 2.7 km/s, 5.8 ps, 2.1%; branch 2 at q = (0, 1/9, 1/7), ×4, 16 cm⁻¹, 1.8 km/s, 12 ps, 1.9%. The modes nearest Γ also stand for the longer waves that the mesh misses, so their shares, and those of the lowest frequencies, depend on the mesh. The four-phonon rates are sampled at random, so the lifetime and share of a mode that is scattered mostly that way can be far off.", "It would be 14% higher without four-phonon scattering, the same with one isotope of each element, and the same by relaxation times, which treat every collision as resisting the flow. Tunnelling between modes gives 36% of it, or 0.22 W/(m K), which is left out of the shares of the heat above. Our own correction for the longest sound waves, which phono3py's mesh samples poorly, gives 10% of the conductivity. In grains of 100 nm, whose walls scatter every phonon, it is 0.56 W/(m K), or 92% as much. That includes 0.22 W/(m K) of tunnelling, which was calculated again with the walls' scattering added to the modes' widths. Of the heat in those grains, tunnelling aside, half is carried below 31 cm⁻¹ and nine tenths below 134, and the lowest three branches carry 72%. With tunnelling, the conductivity within such a grain is 0.51 W/(m K) along a, 0.66 along b and 0.52 along c. Tunnelling isn't calculated again for the mean values without four-phonon scattering and with one isotope of each element, but is held at 0.22 W/(m K).", "By the fitted force constants, the lowest optical mode at Γ is 38 cm⁻¹, with 58% of its kinetic energy on Cs (46% on Cs2 and 12% on Cs1), 24% on Lu and 18% on F; and the lowest mode of the waves that double the cell, at q = (1, 0, 1/2), is 30 cm⁻¹, moving the atoms mostly along b, with 46% of its kinetic energy on Lu, 31% on Cs (27% on Cs1) and 23% on F. Under 40 cm⁻¹ the fit can be off by tens of cm⁻¹, and can hide a weak instability. A mode can be low because its atoms are heavy, so these shares needn't show which atom is held most loosely.", "At 300 K its phonons are strongly damped. Heat then also shifts their frequencies, which is left out, and can change the value by a third or more.", "A separate calculation of its harmonic spectrum, by frozen waves, found no imaginary mode at its own wavevectors."]}, "run_times": {"this_property": ["Drawing of randomly displaced supercells: 2 s on 4 vCPUs (AMD EPYC).", "r²SCAN single point, 26 runs: from 6 s (48 atoms, 2 k-points) to 12 s (48 atoms, 4 k-points) on 4 vCPUs (AMD EPYC), summing to 4.3 min.", "r²SCAN single point, 64 runs: from 5 s (80 atoms, 2 k-points) to 37 s (80 atoms, 2×2×2 k-mesh) on 16 vCPUs, summing to 10 min.", "r²SCAN DFPT permittivity and Born charges with their ground state (16 atoms, 36 k-points, further k-points of its own for the field's response): 19 s on 16 vCPUs (Intel Xeon).", "phono3py and FourPhonon, phonon Boltzmann transport with three-phonon scattering and randomly sampled four-phonon processes, after a fit of force constants to given forces (16 atoms, 378 three-phonon q-points): 4.7 min on 16 vCPUs (AMD EPYC).", "Together these used 4.4 vCPU-hours."]}}